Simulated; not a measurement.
{"molecule": "SnF4(AsH3)", "what": "The cross section and rate for the ionisation of (arsine)tetrafluorotin by electrons, with its polarisability, in the gas", "formula": "H3AsF4Sn", "ligands": {"AsH3": "arsine"}, "about": "Each species is calculated as one molecule in vacuum, in its lowest form found. Molecules are chosen to fill series, and some have never been made.", "series": ["The ions of MF4(AsH3), in the gas", "The ions of SnF4L (L neutral), in the gas"], "method": {"structure": "The lowest form found of the neutral, a singlet, from starts that the learned potential OrbMol-v2 proposed. It was relaxed in ωB97X-D3(BJ), in PySCF.", "cross_section": "The binary-encounter-Bethe (BEB) model of Kim and Rudd (Phys. Rev. A 50, 3954), a formula with no fitted constant, on the binding and kinetic energies of Hartree–Fock orbitals from PySCF 2.15.1. Those are in def2-TZVP. The level with the largest share (92%) of the orbital that ωB97X-D3(BJ)'s ion lacks is moved to ωB97M-V's vertical ionisation energy, as is any that lies above that, and the others keep Hartree–Fock's energies, which are often too deep. The rates depend strongly on those levels, so they're rougher than the peak. It's the total over all the ions that a collision gives, but leaves out excitation followed by autoionisation. Orbitals of like energies are listed together. Atoms beyond Ne have that basis uncontracted, and SBKJC core potentials, after Huo and Kim (Chem. Phys. Lett. 319, 576). Ionisation from those cores is left out.", "on_G₀W₀'s_levels": "The same sum, on ωB97X-D3(BJ)'s orbitals in that basis, with their binding energies from PySCF's G₀W₀ (density-fitted, by analytic continuation), and with no level moved. Each estimates a band of the photoelectron spectrum, without spin–orbit coupling, though beyond about 20 eV a real band often breaks up into satellites. Levels that DFT puts deeper than 40 eV only keep DFT's energies, and are marked so. A level's make-up is Löwdin's, in the free atoms' orbitals.", "dipole_and_polarisability": "ωB97M-V without its VV10 term, in PySCF, with all electrons in x2c-TZVPPall and diffuse functions. The polarisability is the electronic part alone, from the dipole in small static fields."}, "checks_against_measurements": ["On 13 measured peak cross sections of main-group molecules (etchants, CO2 and halides of Si, Ga, Ge and Sn), BEB on Hartree–Fock's levels is off by a mean of 1.54 Å² (20.6%), and it misses the limits that were set beforehand (20% in values, 50% in their differences, and 85% of those with the right sign). Its mean signed error is -9.8%, and its largest is 3.71 Å². Its differences between related molecules are 38% off, and 10 of the 11 that are clearly not zero have the right sign. On those 13, BEB on G₀W₀'s levels is off by 22.7%, and misses the limits too. On 7 more (alcohols, oxides of nitrogen and C2H2), which are too few to judge, the two are off by 12.5% and 20.6%, or 16.1% and 19.5% with a rough value for SiMe4.", "The rates, and the cross sections away from the peak, aren't checked.", "On 240 measured photoelectron bands up to 20 eV, of 50 small closed-shell molecules with no metal (matched in order), G₀W₀ is off by a mean of 0.24 eV (1.6%) and at most 1.0 eV, which passes the limit of 3% that was set beforehand. On 58 measured first bands of closed shells, many with heavy atoms, G₀W₀ is off by a mean of 0.15 eV (1.3%) and at most 0.5 eV, which passes the limit of 3% that was set beforehand. Radicals' aren't checked.", "On 16 measured polarisabilities (of hydrides, halides, three metallocenes and OsO4), ωB97M-V is off by a mean of 0.31 Å³ (3.6%), which passes the limit of 6% that was set beforehand, as do its trends. It had no case like this one, so this counts as unchecked."], "vertical_ionisation_energy_eV": {"ωB97M-V": 11.72, "PBE0-D3(BJ)": 11.57, "r²SCAN-D4": 11.34, "B2GP-PLYP-D3(BJ)": 11.74, "CCSD(T)": 11.84}, "Hartree–Fock_orbitals_[binding_eV,kinetic_eV,electrons]": [[12.6, 29.1, 2, "moved to the ionisation energy"], [15.7, 18.7, 4], [16.5, 83.7, 6], [17.1, 82.8, 6], [17.4, 78.7, 4], [18.2, 72.3, 6], [20.6, 59.2, 2], [25.2, 10.4, 2], [41.7, 105.2, 6], [42.3, 100.9, 2], [714.8, 1013.4, 8]], "BEB_cross_section_Å²": {"12 eV": 0.0255, "15 eV": 0.315, "20 eV": 1.82, "30 eV": 5.34, "50 eV": 8.81, "70 eV": 10.1, "100 eV": 10.4, "200 eV": 9.08, "500 eV": 5.77, "1000 eV": 3.61}, "its_peak": {"eV": 97, "Å²": 10.4}, "BEB_rate_coefficient_for_Maxwellian_electrons_m³_per_s": {"kT = 2 eV": {"value": 5.6e-17, "with_the_methods'_highest_and_lowest_ionisation_energies": [5.3e-17, 6.7e-17]}, "kT = 3 eV": {"value": 7e-16, "with_the_methods'_highest_and_lowest_ionisation_energies": [6.8e-16, 7.8e-16]}, "kT = 5 eV": {"value": 6.9e-15, "with_the_methods'_highest_and_lowest_ionisation_energies": [6.8e-15, 7.2e-15]}, "kT = 10 eV": {"value": 5e-14, "with_the_methods'_highest_and_lowest_ionisation_energies": [5e-14, 5.1e-14]}}, "on_G₀W₀'s_levels": {"G₀W₀_levels_[binding_eV,kinetic_eV,electrons,make-up]": [[12.0, 39.3, 2, "50% As 4p, 29% F 2p"], [14.4, 85.5, 6, "98% F 2p"], [14.8, 78.8, 10, "93% F 2p"], [15.4, 27.9, 4, "40% As 4p, 39% H 1s"], [16.1, 63.2, 2, "74% F 2p"], [16.1, 72.2, 4, "86% F 2p"], [18.6, 55.9, 2, "62% F 2p, 23% Sn 5s"], [22.8, 10.5, 2, "61% As 4s, 32% H 1s"], [35.6, 106.2, 6, "92% F 2s"], [36.2, 99.9, 2, "88% F 2s"], [673.1, 1012.9, 8, "100% F 1s", "DFT's"]], "BEB_cross_section_Å²": {"15 eV": 0.311, "20 eV": 2.65, "30 eV": 6.62, "50 eV": 10.5, "70 eV": 11.8, "100 eV": 12.1, "200 eV": 10.5, "500 eV": 6.6, "1000 eV": 4.12}, "its_peak": {"eV": 94, "Å²": 12.1}, "BEB_rate_coefficient_for_Maxwellian_electrons_m³_per_s": {"kT = 2 eV": 6.8e-17, "kT = 3 eV": 9.3e-16, "kT = 5 eV": 9.1e-15, "kT = 10 eV": 6.3e-14}, "agreement": "Its first level, at 12.04 eV, is 3% above ωB97M-V's vertical ionisation energy. Its peak is 16% above that on Hartree–Fock's levels, and its rate at kT = 3 eV is 33% above theirs."}, "in_ωB97M-V": {"dipole_moment_D": 6.16, "mean_polarisability_Å³": 10.1}, "atoms_in_ωB97X-D3(BJ)_Å": "Sn 0.000 0.000 0.000; F -0.980 -0.258 -1.599; F 1.360 -1.314 -0.267; F -1.381 -0.399 1.259; F 0.482 1.833 -0.239; As 1.393 0.372 2.321; H 0.894 1.425 3.262; H 1.496 -0.792 3.257; H 2.835 0.764 2.225", "run_times": ["ωB97X-D3(BJ) relaxations of a neutral species, with its vibrations, and its single points in four functionals and with spin–orbit coupling, and its ions at that structure, its Hartree–Fock orbitals and its dipole in small fields, in PySCF (9 atoms): 599 s on 8 vCPUs (AMD EPYC).", "ωB97X-D3(BJ) single points of a neutral and its cation, with the neutral's Hartree–Fock orbitals and G0W0 levels, in PySCF (9 atoms): 150 s on 4 vCPUs (Intel Xeon)."]}